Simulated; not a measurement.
{"formula": "Na3Np3HfS8", "space_group": "R-3m", "property": "effective masses", "method": {"name": "r²SCAN without spin–orbit coupling or phonons, as the bare bands' conductivity masses, averaged over each edge's carriers at 300 K", "program": "The DFT code and BoltzTraP2 26.3.1", "known_error": "We have no test on magnets or on f bands, whose masses depend strongly on the functional."}, "notes": ["A carrier's mass is the harmonic mean over directions.", "The distance to the next band is the least at one k-point, among the states within 0.1 eV of the edge.", "A density-of-states mass is that of one band with both spins which would hold as many carriers.", "Spin–orbit coupling splits a degenerate valence top, and can make the holes' density-of-states mass lighter.", "The moments are held in their order, which a real crystal may have lost at 300 K. Another order, even of nearly the same energy, can halve or double a heavy mass.", "Values are capped at 50 mₑ. A heavier mass is only rough, and the interpolation's noise can make it far too light.", "In reality an actinide's 5f bands are much changed by spin–orbit coupling and by correlation, which are left out, so the figures for any edge that is made of them are only a rough guide.", "Coordinates of k are in the reciprocal axes of the conventional cell.", "The remaining notes are on the crystal's structure and ground state.", "A partly filled 5f shell has several states in r²SCAN, and a calculation can end in one that is up to 0.1 eV per atom above the lowest, with another gap and another ranking of the magnetic orders.", "The ground state's moments on neptunium are the spins alone, without the orbital moments that spin–orbit coupling brings. The real moments on neptunium, and their order, may be quite different, or they may vanish.", "r²SCAN puts the filled 5f levels of neptunium too high and the empty ones too low, so the real gap may be much wider than r²SCAN's.", "With spin–orbit coupling a gap in r²SCAN is usually too narrow, so it needn't be nearer the real one than the gap without.", "r²SCAN can choose the wrong magnetic order, or give one to a crystal that really has none."], "caution": "Some of these results are doubtful; see the notes after them.", "values": {"electron_mass_mₑ": 0.43, "electron_masses_by_direction_mₑ": {"in the ab plane": 0.31, "along c": 1.8}, "electron_density_of_states_mass_mₑ": 0.32, "effective_density_of_conduction_states_at_300_K_per_cm3": 4.5e+18, "conduction_bottom_at": "Γ", "distance_to_the_next_conduction_band_of_its_spin_eV": 0.26, "distance_to_the_conduction_bottom_of_the_other_spin_eV": 0.44, "hole_mass_mₑ": 1.2, "hole_masses_by_direction_mₑ": {"in the ab plane": 0.8, "along c": "over 50"}, "hole_density_of_states_mass_mₑ": 2.7, "effective_density_of_valence_states_at_300_K_per_cm3": 1.1e+20, "valence_top_at": "zone-boundary point k = (0, 0, 1.5)", "distance_to_the_next_valence_band_of_its_spin_eV": 0.0, "distance_to_the_valence_top_of_the_other_spin_eV": 2.09}, "structure": {"cell": {"a": 8.051, "c": 19.862}, "sites": [["Na", "9d", 0.5, 0, 0.5], ["Np", "9e", 0.5, 0, 0], ["Hf", "3a", 0, 0, 0], ["S", "6c", 0, 0, 0.2556], ["S", "18h", 0.1533, 0.8467, 0.0727]], "relaxed_in": "r²SCAN", "starting_structure": "a calculated one from the Alexandria database"}, "ground_state": {"method": "r²SCAN", "program": "dft", "energy_above_hull_meV_per_atom": 16, "magnetic_order": "ferromagnetic", "kind_of_order_is_decided_in_this_method": false}, "notes_on_the_results": {"notes": ["Spin–orbit coupling, which is left out, takes much of r²SCAN's gap, so the real masses may be far from these, and even several times lighter.", "The valence band comes within 0.02 eV of its top at Γ too.", "Holes, whose edge lies at the zone-boundary point k = (0, 0, 1.5): 0.80 mₑ in the ab plane and 370 along c, with a harmonic mean of 1.19. Their band comes within 0.02 eV of that edge at Γ, where the gap counts as direct. Their density-of-states mass, that of one band with both spins which would hold as many carriers as all their valleys do, is 2.71 mₑ. Two bands of one spin meet at the edge, to within 5 meV. The other spin's edge lies about 2.09 eV lower.", "The gap of these bands, 0.37 eV, is well under HSE06's, 1.10, so their edges may be other states than the real ones, or have other shapes.", "The remaining notes are on the crystal's structure and ground state.", "The magnetic order is undecided, since the lowest states are too close to rank with confidence.", "The gap depends on the order: in r²SCAN and on the same k-points, another state, with opposed spins and no net moment, has a gap that is 0.09 eV wider."]}, "run_times": {"this_property": ["r²SCAN single point with band energies, 7 runs (15 atoms, 128 k-points, spin-polarised): from 2.3 min (bands at 125 k-points) to 6.5 min (bands at 130 k-points) on 16 vCPUs, summing to 32 min.", "BoltzTraP2, band interpolation and Boltzmann transport (15 atoms, 9 bands, 495 irreducible k-points): 7 s on 4 vCPUs (AMD EPYC).", "Together these used 8.6 vCPU-hours."]}}